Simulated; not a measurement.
{"material": "amorphous Zr₀.₇Ti₀.₃O₂ on GaP", "family": "amorphous insulators on silicon, germanium and other cubic channels", "design": {"channel": "GaP", "host": "Zr", "guest": "Ti", "share": 0.3, "nitrogen": 0}, "what": "one periodic stack of amorphous Zr₀.₇Ti₀.₃O₂ and GaP(001), with two interfaces", "formula": "Ga48Ti12Zr28O92P40", "method": "A stack is periodic, with two abrupt interfaces on GaP(001), and has no native oxide, interlayer, hydrogen or fixed charge. Both of the channel's faces end in Ga. The insulator has just enough extra anions to take the electrons of the faces' cut bonds. The insulator was melted and quenched between the faces by the learned potential PET-MAD, with every mass set to 25 u, under restraints that keep the channel whole, its back bonds free of anions, the anions apart and the film unpolarised. Then r²SCAN relaxed it for up to about eight steps at one k-point, with the channel's inner planes held, and lined up the two sides by the potentials at their atoms. The insulator's edges are medians over 6 cells of the glass alone, which PET-MAD quenched and r²SCAN relaxed. They are from PBE0 with 1/ε∞ of exact exchange, in one snapshot of PET-MAD's zero-point and 300 K vibrations. The channel's edges are HSE06's at r²SCAN's lattice, with the valence edge raised as spin–orbit coupling raises r²SCAN's. The code is our DFT code, but for the channel's lattice and spin–orbit shift and the glass's ε∞, which are VASP's.", "check_against_measurements": {"summary": "This method failed its check, against internal photoemission from one group on 12 channels and photoemission from seven groups on silicon. Between channels, a change in the insulator's conduction edge over the channel's valence edge was 0.68 eV off (root mean square), where 0.5 was allowed and predicting no change gives 0.70. A change of insulator was 0.69 eV off for electrons, against 0.64, and 0.87 for holes, against 0.92. Without silica, both were about twice as far off as predicting no change. Against internal photoemission, the conduction edges of insulators other than silica lay 0.5 eV too low on silicon, on average, and 0.5 eV too high on germanium. Barriers for holes were 0.7 eV too high on average, and Al₂O₃'s and HfO₂'s on silicon 0.9 to 2.3 eV too high. Nine of the alloy channels weren't compared, SiGe among them. The channel's gap, which the barrier for electrons subtracts, is unchecked, as are the density, the permittivity and the bonds.", "properties": {}}, "caveats": ["The potential feels no long-range field, and it sets where the ions near the interface end up, and so the interface's dipole. Melting eight pairs again in r²SCAN moved their mean barriers by up to 0.7 eV, and the standard errors leave that out.", "A stack has a gap if r²SCAN gives it over 0.3 eV at its one k-point. The others are averaged in, and the mean is unsound if they are the majority.", "By our own rule, a cell is partly crystallised if its cations' strongest Bragg peak is over half a perfect crystal's. Glassy ones have 0.15 to 0.4 of it, and some lie between.", "The hybrid's gaps of these glasses can miss those of real films by about 2 eV either way. Silica's is 9.9 eV against a measured 8.9 (Afanas'ev and Stesmans, 2000)."], "this_stack": {"electron_barrier_ev": 0.315, "hole_barrier_ev": 2.426, "r2scan_gap_at_one_k_point_ev": 1.741}, "mean_of_all_stacks": {"electron_barrier_ev": 0.54, "hole_barrier_ev": 2.2, "percent_with_a_gap": 100.0}, "partly_crystallised": false, "strongest_bragg_peak_of_the_cations": 0.311, "mean_atom_of_the_channel_faces": {"bonds_to_insulator_anions": 2.188, "bonds_to_insulator_cations": 0.062, "bonds_along_the_face": 0.0, "share_with_under_four_bonds": 0.0}, "largest_force_left_ev_angstrom": 0.185, "quench_ps": 14.1, "structure_from_learned_potential": {"lattice_angstrom": [[10.9, 0.0, 0.0], [0.0, 10.9, 0.0], [0.0, 0.0, 30.838]], "sites_fractional": [["Ga", 0.0329, 0.0484, 0.4413], ["Ga", 0.2528, 0.2649, 0.4375], ["Ga", 0.0038, 0.5041, 0.4487], ["Ga", 0.2481, 0.7503, 0.4469], ["Ga", 0.4529, 0.9848, 0.4431], ["Ga", 0.7682, 0.2801, 0.4396], ["Ga", 0.4924, 0.4611, 0.4452], ["Ga", 0.726, 0.7414, 0.4439], ["P", 0.1212, 0.3873, 0.3967], ["P", 0.3665, 0.1257, 0.3951], ["P", 0.1258, 0.8819, 0.4018], ["P", 0.3805, 0.6226, 0.4041], ["P", 0.6243, 0.3722, 0.3939], ["P", 0.8844, 0.141, 0.3968], ["P", 0.6138, 0.8822, 0.4021], ["P", 0.8778, 0.6334, 0.4023], ["Ga", 0.006, 0.2583, 0.3517], ["Ga", 0.2466, 0.9967, 0.3528], ["Ga", 0.0006, 0.7547, 0.3561], ["Ga", 0.2543, 0.5077, 0.3552], ["Ga", 0.4993, 0.2463, 0.3522], ["Ga", 0.7508, 0.0043, 0.3564], ["Ga", 0.499, 0.7487, 0.356], ["Ga", 0.7548, 0.5059, 0.355], ["P", 0.125, 0.125, 0.3093], ["P", 0.375, 0.375, 0.3093], ["P", 0.125, 0.625, 0.3093], ["P", 0.375, 0.875, 0.3093], ["P", 0.625, 0.125, 0.3093], ["P", 0.875, 0.375, 0.3093], ["P", 0.625, 0.625, 0.3093], ["P", 0.875, 0.875, 0.3093], ["Ga", 0.0, 0.0, 0.2651], ["Ga", 0.25, 0.25, 0.2651], ["Ga", 0.0, 0.5, 0.2651], ["Ga", 0.25, 0.75, 0.2651], ["Ga", 0.5, 0.0, 0.2651], ["Ga", 0.75, 0.25, 0.2651], ["Ga", 0.5, 0.5, 0.2651], ["Ga", 0.75, 0.75, 0.2651], ["P", 0.125, 0.375, 0.2209], ["P", 0.375, 0.125, 0.2209], ["P", 0.125, 0.875, 0.2209], ["P", 0.375, 0.625, 0.2209], ["P", 0.625, 0.375, 0.2209], ["P", 0.875, 0.125, 0.2209], ["P", 0.625, 0.875, 0.2209], ["P", 0.875, 0.625, 0.2209], ["Ga", 0.0, 0.25, 0.1767], ["Ga", 0.25, 0.0, 0.1767], ["Ga", 0.0, 0.75, 0.1767], ["Ga", 0.25, 0.5, 0.1767], ["Ga", 0.5, 0.25, 0.1767], ["Ga", 0.75, 0.0, 0.1767], ["Ga", 0.5, 0.75, 0.1767], ["Ga", 0.75, 0.5, 0.1767], ["P", 0.125, 0.125, 0.1325], ["P", 0.375, 0.375, 0.1325], ["P", 0.125, 0.625, 0.1325], ["P", 0.375, 0.875, 0.1325], ["P", 0.625, 0.125, 0.1325], ["P", 0.875, 0.375, 0.1325], ["P", 0.625, 0.625, 0.1325], ["P", 0.875, 0.875, 0.1325], ["Ga", 0.9973, 0.9967, 0.0872], ["Ga", 0.2532, 0.2482, 0.0884], ["Ga", 0.0003, 0.4991, 0.0873], ["Ga", 0.2571, 0.7475, 0.0877], ["Ga", 0.4985, 0.9988, 0.0897], ["Ga", 0.7554, 0.2505, 0.0872], ["Ga", 0.5018, 0.4998, 0.0862], ["Ga", 0.7537, 0.7488, 0.0872], ["P", 0.136, 0.3792, 0.0461], ["P", 0.3729, 0.1145, 0.0443], ["P", 0.1277, 0.8677, 0.0441], ["P", 0.3812, 0.6297, 0.0395], ["P", 0.6355, 0.3785, 0.0424], ["P", 0.8751, 0.1232, 0.0403], ["P", 0.6241, 0.8804, 0.0454], ["P", 0.8692, 0.6184, 0.0416], ["Ga", 0.0158, 0.251, 0.0032], ["Ga", 0.2219, 0.016, 0.0004], ["Ga", 0.0268, 0.7155, 0.0029], ["Ga", 0.2602, 0.4954, 0.9959], ["Ga", 0.5055, 0.2421, 0.0067], ["Ga", 0.7167, 0.0243, 0.9998], ["Ga", 0.5134, 0.7574, 0.9967], ["Ga", 0.7251, 0.5179, 0.9881], ["O", 0.4435, 0.3765, 0.6412], ["O", 0.6254, 0.416, 0.9403], ["Ti", 0.3667, 0.886, 0.9038], ["O", 0.4261, 0.6258, 0.6024], ["Zr", 0.7848, 0.7747, 0.5572], ["Ti", 0.9744, 0.7057, 0.669], ["O", 0.4483, 0.5016, 0.8653], ["O", 0.1417, 0.1552, 0.979], ["O", 0.5009, 0.9936, 0.8755], ["O", 0.8714, 0.8719, 0.6633], ["Zr", 0.697, 0.7857, 0.6688], ["Zr", 0.3944, 0.4033, 0.7893], ["O", 0.2213, 0.8662, 0.5574], ["Zr", 0.4435, 0.3976, 0.923], ["Zr", 0.7623, 0.4101, 0.895], ["O", 0.2787, 0.3745, 0.7408], ["Zr", 0.5906, 0.0822, 0.7056], ["O", 0.2085, 0.7855, 0.8877], ["O", 0.8976, 0.2602, 0.8049], ["Zr", 0.8156, 0.2367, 0.6046], ["O", 0.1012, 0.5782, 0.9756], ["O", 0.3734, 0.3495, 0.4677], ["Zr", 0.086, 0.2639, 0.5332], ["O", 0.4991, 0.8103, 0.8068], ["Zr", 0.3334, 0.996, 0.5371], ["O", 0.6969, 0.7667, 0.8773], ["O", 0.7265, 0.7456, 0.7936], ["O", 0.9304, 0.0027, 0.4854], ["O", 0.95, 0.7826, 0.8014], ["Zr", 0.5494, 0.2332, 0.5203], ["Ti", 0.8137, 0.0676, 0.5167], ["O", 0.8342, 0.559, 0.9359], ["O", 0.7343, 0.4192, 0.5742], ["O", 0.0958, 0.6089, 0.5657], ["O", 0.0145, 0.0779, 0.9106], ["O", 0.3744, 0.2392, 0.9063], ["O", 0.4728, 0.3563, 0.5622], ["Zr", 0.616, 0.542, 0.7251], ["Ti", 0.5993, 0.845, 0.7635], ["O", 0.9401, 0.3745, 0.8825], ["O", 0.4241, 0.7325, 0.8795], ["O", 0.9216, 0.7892, 0.8825], ["Ti", 0.0976, 0.7786, 0.5798], ["O", 0.2283, 0.3875, 0.5558], ["Zr", 0.0682, 0.8991, 0.9029], ["O", 0.9953, 0.0201, 0.736], ["O", 0.7451, 0.8113, 0.4963], ["O", 0.5273, 0.0107, 0.7637], ["O", 0.2283, 0.9674, 0.942], ["O", 0.2168, 0.1485, 0.5577], ["O", 0.6547, 0.8131, 0.606], ["O", 0.1497, 0.3506, 0.9311], ["O", 0.43, 0.17, 0.6962], ["O", 0.3412, 0.6275, 0.5201], ["O", 0.7099, 0.1669, 0.4818], ["Zr", 0.5948, 0.0005, 0.5988], ["Zr", 0.7971, 0.7502, 0.9332], ["Ti", 0.1929, 0.5406, 0.5238], ["O", 0.7471, 0.2126, 0.8868], ["O", 0.2484, 0.9636, 0.7815], ["O", 0.6478, 0.596, 0.4628], ["Zr", 0.8928, 0.6428, 0.7634], ["O", 0.0939, 0.781, 0.639], ["Ti", 0.7236, 0.508, 0.5057], ["O", 0.4079, 0.2247, 0.8071], ["O", 0.9594, 0.8345, 0.5598], ["O", 0.6488, 0.6733, 0.9715], ["O", 0.9245, 0.3589, 0.9693], ["O", 0.2227, 0.2997, 0.6518], ["O", 0.4595, 0.0841, 0.4939], ["Zr", 0.2758, 0.6052, 0.8786], ["O", 0.601, 0.3905, 0.4918], ["O", 0.7164, 0.1085, 0.645], ["Zr", 0.5591, 0.4916, 0.6042], ["O", 0.0141, 0.9816, 0.8344], ["O", 0.7522, 0.9684, 0.5601], ["O", 0.0038, 0.3487, 0.5891], ["O", 0.0271, 0.7325, 0.7264], ["O", 0.5507, 0.9513, 0.6609], ["Ti", 0.3707, 0.3217, 0.6937], ["O", 0.9116, 0.1807, 0.5458], ["Zr", 0.0751, 0.9111, 0.7757], ["O", 0.1102, 0.2303, 0.8527], ["Zr", 0.653, 0.0574, 0.904], ["O", 0.6055, 0.6173, 0.5495], ["O", 0.4361, 0.1117, 0.5817], ["O", 0.0922, 0.55, 0.8821], ["Zr", 0.0365, 0.3442, 0.6606], ["O", 0.1401, 0.6301, 0.472], ["O", 0.6203, 0.5673, 0.6595], ["Ti", 0.8465, 0.3101, 0.7516], ["O", 0.7001, 0.5182, 0.8517], ["O", 0.6644, 0.1734, 0.5664], ["O", 0.5062, 0.3931, 0.7268], ["O", 0.9548, 0.1642, 0.6469], ["O", 0.3183, 0.5366, 0.9368], ["O", 0.3375, 0.8857, 0.4741], ["Zr", 0.8733, 0.0416, 0.6885], ["O", 0.2481, 0.4817, 0.8242], ["Zr", 0.9294, 0.147, 0.8563], ["Zr", 0.5644, 0.6521, 0.8413], ["O", 0.8414, 0.4147, 0.4699], ["O", 0.4713, 0.8819, 0.5585], ["O", 0.7578, 0.1808, 0.7263], ["O", 0.7162, 0.9316, 0.7204], ["O", 0.1339, 0.1692, 0.4711], ["O", 0.4426, 0.8564, 0.9545], ["O", 0.7652, 0.4629, 0.7523], ["O", 0.9718, 0.814, 0.957], ["O", 0.8499, 0.5954, 0.5352], ["Zr", 0.3869, 0.0438, 0.8139], ["O", 0.9852, 0.3179, 0.7213], ["O", 0.7775, 0.0002, 0.8528], ["O", 0.8449, 0.6737, 0.62], ["O", 0.0754, 0.4231, 0.4977], ["O", 0.5695, 0.7345, 0.7201], ["O", 0.606, 0.1321, 0.9687], ["Zr", 0.3306, 0.277, 0.5946], ["O", 0.8038, 0.6631, 0.7059], ["O", 0.7413, 0.9393, 0.9456], ["O", 0.2742, 0.0227, 0.8683], ["O", 0.841, 0.3794, 0.6447], ["O", 0.3975, 0.3658, 0.9858], ["O", 0.5156, 0.558, 0.7848], ["Ti", 0.8208, 0.8396, 0.8389], ["Zr", 0.0712, 0.416, 0.835], ["Zr", 0.8994, 0.5128, 0.595], ["O", 0.9859, 0.5054, 0.789], ["Ti", 0.4575, 0.7039, 0.5544], ["O", 0.0174, 0.5367, 0.6549], ["Zr", 0.1999, 0.1696, 0.9103], ["Ti", 0.0282, 0.4568, 0.9355]]}, "structure_after_r2scan": {"lattice_angstrom": [[10.9, 0.0, 0.0], [0.0, 10.9, 0.0], [0.0, 0.0, 30.838]], "sites_fractional": [["Ga", 0.0255, 0.0481, 0.4428], ["Ga", 0.2544, 0.2591, 0.4406], ["Ga", 0.0065, 0.5043, 0.4482], ["Ga", 0.2418, 0.7463, 0.4468], ["Ga", 0.4475, 0.9814, 0.4444], ["Ga", 0.7688, 0.2882, 0.439], ["Ga", 0.4927, 0.4699, 0.4444], ["Ga", 0.7188, 0.7272, 0.4382], ["P", 0.1251, 0.3838, 0.3981], ["P", 0.3643, 0.1222, 0.3957], ["P", 0.1199, 0.8816, 0.4025], ["P", 0.3733, 0.6221, 0.4027], ["P", 0.6205, 0.3716, 0.3936], ["P", 0.8833, 0.145, 0.397], ["P", 0.6132, 0.8843, 0.4037], ["P", 0.8776, 0.6281, 0.3991], ["Ga", 0.0074, 0.2586, 0.3519], ["Ga", 0.2436, 0.9944, 0.3532], ["Ga", 0.9992, 0.7542, 0.3551], ["Ga", 0.252, 0.5054, 0.3545], ["Ga", 0.4972, 0.2439, 0.3525], ["Ga", 0.7513, 0.0057, 0.3567], ["Ga", 0.4975, 0.7484, 0.3563], ["Ga", 0.7523, 0.5022, 0.3538], ["P", 0.125, 0.125, 0.3093], ["P", 0.375, 0.375, 0.3093], ["P", 0.125, 0.625, 0.3093], ["P", 0.375, 0.875, 0.3093], ["P", 0.625, 0.125, 0.3093], ["P", 0.875, 0.375, 0.3093], ["P", 0.625, 0.625, 0.3093], ["P", 0.875, 0.875, 0.3093], ["Ga", 0.0, 0.0, 0.2651], ["Ga", 0.25, 0.25, 0.2651], ["Ga", 0.0, 0.5, 0.2651], ["Ga", 0.25, 0.75, 0.2651], ["Ga", 0.5, 0.0, 0.2651], ["Ga", 0.75, 0.25, 0.2651], ["Ga", 0.5, 0.5, 0.2651], ["Ga", 0.75, 0.75, 0.2651], ["P", 0.125, 0.375, 0.2209], ["P", 0.375, 0.125, 0.2209], ["P", 0.125, 0.875, 0.2209], ["P", 0.375, 0.625, 0.2209], ["P", 0.625, 0.375, 0.2209], ["P", 0.875, 0.125, 0.2209], ["P", 0.625, 0.875, 0.2209], ["P", 0.875, 0.625, 0.2209], ["Ga", 0.0, 0.25, 0.1767], ["Ga", 0.25, 0.0, 0.1767], ["Ga", 0.0, 0.75, 0.1767], ["Ga", 0.25, 0.5, 0.1767], ["Ga", 0.5, 0.25, 0.1767], ["Ga", 0.75, 0.0, 0.1767], ["Ga", 0.5, 0.75, 0.1767], ["Ga", 0.75, 0.5, 0.1767], ["P", 0.125, 0.125, 0.1325], ["P", 0.375, 0.375, 0.1325], ["P", 0.125, 0.625, 0.1325], ["P", 0.375, 0.875, 0.1325], ["P", 0.625, 0.125, 0.1325], ["P", 0.875, 0.375, 0.1325], ["P", 0.625, 0.625, 0.1325], ["P", 0.875, 0.875, 0.1325], ["Ga", 0.9984, 0.995, 0.0871], ["Ga", 0.2542, 0.2464, 0.0883], ["Ga", 0.0031, 0.496, 0.0881], ["Ga", 0.257, 0.7468, 0.0879], ["Ga", 0.4983, 0.999, 0.0897], ["Ga", 0.7558, 0.2493, 0.087], ["Ga", 0.5019, 0.4994, 0.0861], ["Ga", 0.7523, 0.7501, 0.0883], ["P", 0.1355, 0.3754, 0.0457], ["P", 0.3733, 0.1132, 0.0435], ["P", 0.1274, 0.8648, 0.0435], ["P", 0.3793, 0.6272, 0.0396], ["P", 0.6351, 0.3772, 0.0413], ["P", 0.8742, 0.1194, 0.0402], ["P", 0.6226, 0.8781, 0.0457], ["P", 0.8731, 0.6199, 0.0441], ["Ga", 0.0163, 0.2444, 0.003], ["Ga", 0.2229, 0.0118, 0.9996], ["Ga", 0.0279, 0.7103, 0.0024], ["Ga", 0.2601, 0.4916, 0.9955], ["Ga", 0.5056, 0.2404, 0.0045], ["Ga", 0.7158, 0.0192, 0.9997], ["Ga", 0.5102, 0.7557, 0.9973], ["Ga", 0.7345, 0.5237, 0.9941], ["O", 0.426, 0.3692, 0.6419], ["O", 0.609, 0.3864, 0.9367], ["Ti", 0.3629, 0.8782, 0.9033], ["O", 0.4103, 0.6181, 0.6015], ["Zr", 0.7891, 0.753, 0.5601], ["Ti", 0.9741, 0.6965, 0.6714], ["O", 0.4391, 0.4916, 0.8645], ["O", 0.1421, 0.1505, 0.9781], ["O", 0.4978, 0.9844, 0.8738], ["O", 0.8745, 0.8582, 0.6677], ["Zr", 0.6961, 0.7737, 0.6696], ["Zr", 0.3884, 0.3924, 0.7894], ["O", 0.2151, 0.8604, 0.5579], ["Zr", 0.4324, 0.3842, 0.9217], ["Zr", 0.7564, 0.3988, 0.8978], ["O", 0.2703, 0.3578, 0.7419], ["Zr", 0.5831, 0.0639, 0.7037], ["O", 0.2036, 0.7778, 0.8876], ["O", 0.8828, 0.2441, 0.8053], ["Zr", 0.8034, 0.2187, 0.6068], ["O", 0.0978, 0.5707, 0.9753], ["O", 0.3888, 0.3373, 0.4686], ["Zr", 0.0745, 0.2604, 0.5359], ["O", 0.489, 0.7949, 0.8059], ["Zr", 0.3273, 0.9898, 0.5379], ["O", 0.6885, 0.7542, 0.8783], ["O", 0.7161, 0.73, 0.7944], ["O", 0.9092, 0.9993, 0.4828], ["O", 0.9392, 0.7712, 0.8025], ["Zr", 0.5453, 0.2393, 0.5159], ["Ti", 0.798, 0.0659, 0.5167], ["O", 0.8227, 0.5492, 0.9391], ["O", 0.7071, 0.3855, 0.5914], ["O", 0.1098, 0.6099, 0.5647], ["O", 0.0082, 0.0664, 0.9113], ["O", 0.3712, 0.2193, 0.9081], ["O", 0.4643, 0.3375, 0.5632], ["Zr", 0.6112, 0.5285, 0.725], ["Ti", 0.5903, 0.8298, 0.7631], ["O", 0.9357, 0.3704, 0.883], ["O", 0.4199, 0.7245, 0.8797], ["O", 0.9127, 0.7794, 0.8831], ["Ti", 0.0966, 0.7705, 0.5819], ["O", 0.2183, 0.3769, 0.5584], ["Zr", 0.0611, 0.8887, 0.9026], ["O", 0.9876, 0.0064, 0.7394], ["O", 0.7681, 0.7147, 0.4954], ["O", 0.5193, 0.9943, 0.7623], ["O", 0.2234, 0.9602, 0.9413], ["O", 0.2072, 0.1401, 0.5576], ["O", 0.6601, 0.806, 0.6063], ["O", 0.1525, 0.3429, 0.9278], ["O", 0.4255, 0.1572, 0.6967], ["O", 0.3419, 0.612, 0.5161], ["O", 0.7074, 0.1773, 0.481], ["Zr", 0.587, 0.9837, 0.5952], ["Zr", 0.7904, 0.7434, 0.9342], ["Ti", 0.192, 0.53, 0.5237], ["O", 0.7496, 0.1991, 0.888], ["O", 0.2443, 0.9501, 0.782], ["O", 0.6156, 0.5971, 0.456], ["Zr", 0.8859, 0.6288, 0.765], ["O", 0.0968, 0.7637, 0.6411], ["Ti", 0.7222, 0.5309, 0.5012], ["O", 0.4044, 0.214, 0.807], ["O", 0.9536, 0.827, 0.5631], ["O", 0.6473, 0.6696, 0.9746], ["O", 0.9265, 0.3491, 0.9679], ["O", 0.2141, 0.2783, 0.6531], ["O", 0.4551, 0.0815, 0.4952], ["Zr", 0.2703, 0.5981, 0.8784], ["O", 0.6087, 0.4031, 0.4957], ["O", 0.714, 0.0857, 0.6435], ["Zr", 0.5416, 0.4785, 0.6054], ["O", 0.0134, 0.968, 0.8358], ["O", 0.7236, 0.9351, 0.5443], ["O", 0.9825, 0.344, 0.5923], ["O", 0.0224, 0.7199, 0.7293], ["O", 0.5422, 0.938, 0.6589], ["Ti", 0.3606, 0.3068, 0.6947], ["O", 0.9047, 0.1643, 0.5494], ["Zr", 0.0711, 0.8957, 0.7773], ["O", 0.1016, 0.2181, 0.8523], ["Zr", 0.6461, 0.0508, 0.9047], ["O", 0.5956, 0.6047, 0.5512], ["O", 0.423, 0.0918, 0.5859], ["O", 0.0875, 0.5427, 0.8819], ["Zr", 0.0299, 0.3225, 0.6641], ["O", 0.1352, 0.6229, 0.4714], ["O", 0.6183, 0.5561, 0.6584], ["Ti", 0.839, 0.2923, 0.7514], ["O", 0.6934, 0.5064, 0.8543], ["O", 0.6582, 0.1509, 0.5632], ["O", 0.4959, 0.3842, 0.7261], ["O", 0.9532, 0.1456, 0.6481], ["O", 0.3149, 0.5338, 0.9366], ["O", 0.3322, 0.8811, 0.4746], ["Zr", 0.8705, 0.0298, 0.6909], ["O", 0.2411, 0.4715, 0.8238], ["Zr", 0.9235, 0.1335, 0.8565], ["Zr", 0.5581, 0.6384, 0.8416], ["O", 0.8378, 0.4301, 0.4676], ["O", 0.4648, 0.8681, 0.5578], ["O", 0.7507, 0.1624, 0.7258], ["O", 0.7089, 0.9162, 0.72], ["O", 0.1268, 0.1664, 0.4731], ["O", 0.4409, 0.8536, 0.9542], ["O", 0.7588, 0.4451, 0.7519], ["O", 0.9661, 0.8049, 0.9569], ["O", 0.8333, 0.5606, 0.5488], ["Zr", 0.3838, 0.032, 0.8131], ["O", 0.9855, 0.2925, 0.725], ["O", 0.771, 0.987, 0.8528], ["O", 0.8408, 0.6704, 0.6248], ["O", 0.0728, 0.4149, 0.4981], ["O", 0.5629, 0.7203, 0.7193], ["O", 0.6042, 0.1243, 0.9688], ["Zr", 0.3214, 0.259, 0.5959], ["O", 0.7954, 0.6495, 0.7085], ["O", 0.7359, 0.9308, 0.9456], ["O", 0.2707, 0.0118, 0.8675], ["O", 0.8348, 0.3486, 0.6558], ["O", 0.3911, 0.3609, 0.9854], ["O", 0.5131, 0.5446, 0.7848], ["Ti", 0.8091, 0.826, 0.8398], ["Zr", 0.0665, 0.4043, 0.8355], ["Zr", 0.8634, 0.4898, 0.6104], ["O", 0.9796, 0.4916, 0.7895], ["Ti", 0.4487, 0.691, 0.5534], ["O", 0.0025, 0.5208, 0.6601], ["Zr", 0.1961, 0.1568, 0.9097], ["Ti", 0.0299, 0.4471, 0.9346]]}, "definitions": "The barrier for holes is the channel's valence edge less the insulator's, and that for electrons is the insulator's conduction edge less the channel's. By our own rule, the glass's valence edge passes over one filled level for every 20 anions, which in oxides usually puts it 0.2 to 0.7 eV under the highest, and with nitrogen can put it further. Its conduction edge passes over up to as many empty levels that are spread over fewer than ten atoms.", "run_times": ["r²SCAN and HSE06 on the channel's crystal in our DFT code (8 atoms): 15 s on 16 vCPUs (AMD EPYC).", "melt, quench and vibrations of the glass with PET-MAD, 6 runs (99 atoms): 1,515 to 1,631 s each on 4 vCPUs (AMD EPYC).", "r²SCAN relaxation of the glass in our DFT code, 6 runs (99 atoms): 95 to 451 s each on 16 vCPUs (AMD EPYC, Intel Xeon).", "levels of the glass in our DFT code, once with HSE06 and twice with dielectric-dependent PBE0, 6 runs (99 atoms): 178 to 382 s each on 16 vCPUs (AMD EPYC, Intel Xeon).", "melt and quench of the insulator on the channel with PET-MAD, 10 runs (220 atoms): 742 to 2,290 s each on 16 vCPUs (AMD EPYC, Intel Xeon).", "r²SCAN relaxation of the stack in our DFT code, 10 runs (220 atoms): 167 to 318 s each on 16 vCPUs (AMD EPYC, Intel Xeon)."]}